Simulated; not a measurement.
{"formula": "Sr4RhSb", "space_group": "C2/c", "property": "orbital make-up of the electronic states", "method": {"name": "r²SCAN, with Löwdin's projections of the states", "program": "our DFT code", "known_error": "In our tests on 61 crystals, our DFT code and VASP agreed within 0.05 eV on a centre and 1 point on a share nine times in ten, but another choice of orbitals often changes a share by 10 to 60% of itself, and typically moves a centre by 0.1 eV, or by 0.3 for an early metal's d and 0.7 for a metal's p."}, "notes": ["Our DFT code projects the states on free atoms' orbitals, made orthogonal by Löwdin's method, and our own script averages over energy, so counts and shares are approximate.", "The values leave out spin–orbit coupling."], "caution": "Some of these results are doubtful; see the notes after them.", "values": {"filled_shells": null, "shares_at_the_fermi_level_percent": null}, "structure": {"cell": {"a": 9.988, "b": 14.675, "c": 6.984, "beta": 121.51}, "sites": [["Sr", "8f", 0.117, 0.1725, 0.0854], ["Sr", "8f", 0.2198, 0.4423, 0.2957], ["Rh", "4e", 0, 0.0005, 0.25], ["Sb", "4e", 0, 0.6329, 0.25]], "relaxed_in": "r²SCAN", "starting_structure": "a calculated one from the Alexandria database"}, "ground_state": {"method": "r²SCAN", "program": "our DFT code", "energy_above_hull_meV_per_atom": 57, "magnetic_order": "ferromagnetic", "kind_of_order_is_decided_in_this_method": false}, "notes_on_the_results": {"notes": ["A run for this analysis departs from the ground state's: a moment differs by 0.18 μB. So one of the two isn't converged, or they are in different states. For that reason its figures, which follow, don't count as the crystal's values. Filled states per atom, of the shells that this analysis covers, with their centre, and in brackets their mean energies around the 10% and the 90% mark: Rh 4d, 9.0 electrons at −1.73 eV (−2.16 to −1.29); Sb 5s, 1.8 electrons at −9.19 eV (−9.29 to −7.87); Sb 5p, 4.9 electrons at −2.36 eV (−3.11 to −1.32). Energies are from the Fermi level, and states are counted down to −12 eV, or −17 for Sb 5s and Sb 5p. A shell may have gaps between its marks, and a little weight in a distant band can pull either one far out.", "A run for this analysis departs from the ground state's: a moment differs by 0.18 μB. So one of the two isn't converged, or they are in different states. For that reason its figures, which follow, don't count as the crystal's values. States at the Fermi level, per eV and per atom of each element: Sr 4d 0.320, Rh 4d 0.112, Sb 5s 0.011 and Sb 5p 0.188. So the states there are 58% Sr 4d, 5% Rh 4d, 9% Sb 5p and 28% in other orbitals. The d shell of Sr is wide enough to take in part of its neighbours' states, so its share can be too high. All the states, of both spins, per eV and atom: 0.367 at the Fermi level. Below it they average 0.526 over 0.3 eV and 0.494 over 1.5 eV, and above it 0.462 and 0.845. Within 1.5 eV of the Fermi level, and averaged over about 0.1 eV, that density is highest (1.34) at +1.25 eV. It is lowest (0.17) at −1.05 eV.", "The remaining notes are on the crystal's structure and ground state.", "DFT often gives a metal weak moments that the real one lacks, so this one's may not be real."]}, "run_times": {"this_property": ["Our DFT code, r²SCAN single point with density of states, 8 runs (12 atoms, 11×11×11 k-mesh for the density of states, spin-polarised): from 4.0 min (6×6×6 k-mesh) to 11 min (9×9×9 k-mesh) on 16 vCPUs (AMD EPYC), summing to 53 min.", "Of these, the runs added for the analysis of the shells (methods run: r²SCAN) used 7.6 vCPU-hours.", "Of these, the runs added for the analysis of the Fermi level (methods run: r²SCAN) used 6.7 vCPU-hours.", "A calculation may also rest on runs that weren't added for it."]}}